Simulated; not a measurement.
{"formula": "TiF3", "space_group": "Cmmm", "property": "surface energy and band edges", "of": {"face": "(0 0 1)", "terminations": ["half a plane of F, with TiF2 at 1.99 Å beneath it as cut", "half a plane of F, with TiF2 at 1.99 Å beneath it as cut"]}, "method": {"name": "r²SCAN+U (U = 1.4 eV on Ti) on a slab", "program": "dft"}, "notes": ["The cut leaves half of one plane on each side, and a face that ends in a whole plane can have very different values.", "The cut breaks 6.5 Ti–F (1.99 Å) bonds per nm², for the two new faces together.", "The slab's two sides end in the same planes, but their atoms may lie differently, so its energy and stress are their means, and any pair of numbers has one for each.", "In the slab, the orbitals that have a U started from the crystal's own filling. The free atoms were slightly shaken. The outer ions' other fillings weren't searched, and one may lie lower.", "The slab is bare and stoichiometric. A learned potential (PET-OMat) chose its cut and starting positions, from which r²SCAN+U relaxed it.", "The remaining notes are on the crystal's structure and ground state.", "In our tests on five chlorides and bromides, the gap in r²SCAN with a U was up to 1.5 eV too narrow. We have tested no fluoride, whose gap may be several eV too narrow.", "r²SCAN+U can choose the wrong magnetic order, or give one to a crystal that really has none.", "A U can give moments to a compound with one d electron that really has none, as it does the metal SrVO₃, and VO₂, whose ions really pair.", "With a U, an order of the d orbitals can distort a crystal far more than it really does."], "caution": "Some of these results are doubtful; see the notes after them.", "values": {"mean_surface_energy_J_per_m2": null, "ionisation_energy_eV": null, "electron_affinity_eV": null}, "structure": {"cell": {"a": 5.422, "b": 5.707, "c": 3.971}, "sites": [["Ti", "2a", 0, 0, 0], ["F", "2d", 0, 0, 0.5], ["F", "4e", 0.25, 0.25, 0]], "relaxed_in": "r²SCAN+U (U = 1.4 eV on Ti)", "starting_structure": "a calculated one from the Materials Project", "slab": {"atoms": 24, "thickness_A": 11.9, "surface_cell": {"a": 5.42, "b": 5.71, "gamma": 90.0}}}, "ground_state": {"method": "r²SCAN+U", "program": "dft", "energy_above_hull_meV_per_atom": 19, "magnetic_order": "antiferromagnetic"}, "notes_on_the_results": {"notes": ["Those differ slightly, which adds to the error of any difference between the runs, and can by itself fail a check.", "The slab, or the cell that it's set against, may not have kept the crystal's state of spins and orbitals. More than 3.5 Å below the face, neighbouring atoms move 0.6 Å against each other as the slab relaxes, so it may no longer be a piece of this crystal. So its figures are unreliable, and none is given as a value.", "The remaining notes are on the crystal's structure and ground state.", "The crystal's relaxation began in space group Pm-3m with 4 atoms in the primitive cell, and didn't keep that symmetry.", "The crystal lies 19 meV per atom above another structure of this formula, one from the Materials Project in space group C2/c."], "on_the_method": {"known_error": "None applies, since it gives no value."}}, "run_times": {"this_property": ["The learned potential PET-OMat, first guess at the structure, which DFT may not use (8 atoms): 7 s on 4 vCPUs (AMD EPYC).", "The learned potential PET-OMat, screening and relaxations of candidate slabs, 3 runs (at most 96 atoms): from 47 s (1 face) to 5.9 min (12 faces) on 16 vCPUs, summing to 7.8 min.", "r²SCAN+U relaxation in a fixed cell, 9 runs (spin-polarised): from 22 s (8 atoms, 112 k-points, 8 steps) to 29 min (40 atoms, 49 k-points, cell with vacuum, 12 steps) on 16 vCPUs, summing to 44 min.", "r²SCAN+U single point, 3 runs (8 atoms, spin-polarised): from 9 s (108 k-points) to 11 s (112 k-points) on 4 vCPUs (AMD EPYC), summing to 29 s.", "r²SCAN+U single point, 7 runs (spin-polarised): from 19 s (24 atoms, 16 k-points, cell with vacuum) to 26 min (40 atoms, 100 k-points, cell with vacuum) on 16 vCPUs, summing to 35 min.", "r²SCAN+U single point (40 atoms, 16 k-points, spin-polarised, cell with vacuum): 56 min on 16 vCPUs (AMD EPYC).", "r²SCAN+U relaxation in a fixed cell, with its SCF unconverged (24 atoms, 9 k-points, spin-polarised, cell with vacuum): 1.8 min on 16 vCPUs (AMD EPYC).", "r²SCAN+U relaxation in a fixed cell (24 atoms, 9 k-points, spin-polarised, cell with vacuum, 17 steps): 32 min on 16 vCPUs (AMD EPYC).", "r²SCAN+U single point with band energies (40 atoms, 100 k-points, bands at 38 k-points, spin-polarised, cell with vacuum): 5.3 min on 16 vCPUs (AMD EPYC).", "r²SCAN+U single point with band energies (8 atoms, 4×4×4 k-mesh, bands at 1 k-point, spin-polarised): 7 s on 4 vCPUs (AMD EPYC).", "HSE06 single point (8 atoms, 4×4×4 k-mesh, spin-polarised): 9 s on 16 vCPUs (AMD EPYC).", "Together these used 49 vCPU-hours.", "These runs were for 4 cuts of its faces together."]}}